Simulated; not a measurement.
{"formula": "Ru2TiSi", "space_group": "Fm-3m", "property": "spin–orbit splittings at the band edges", "method": {"name": "r²SCAN with spin–orbit coupling", "program": "dft", "known_error": "In our tests on 11 semiconductors with no atom heavier than tellurium, r²SCAN's split-off energies were typically 5% under the measured ones (in Carrier and Wei, arXiv:cond-mat/0403409), while its gaps are usually too narrow, and its spin splittings have had only one test against measurement (Sakano et al., arXiv:1205.3005)."}, "notes": ["The bands, and so the gap, were made self-consistent with spin–orbit coupling, with no atom moved.", "The crystal has an inversion, which with time reversal keeps every level twofold, so no band's spins are split.", "The remaining notes are on the crystal's structure and ground state.", "In an intermetallic compound, boride, carbide or silicide of a transition metal, the gap in r²SCAN can be too wide as well as too narrow."], "values": {"r²SCAN_gap_without_the_coupling_eV": 0.11, "r²SCAN_gap_with_the_coupling_eV": 0.08, "valence_top_at": "Γ", "conduction_bottom_at": "X", "valence_split_off_energy_eV": 0.082, "valence_spin_splitting_meV": 0, "valence_spin_splitting_coefficient_α_eV_Å": 0, "conduction_spin_splitting_meV": 0, "conduction_spin_splitting_coefficient_α_eV_Å": 0}, "measured": ["Measured: band gap 0.24 eV (polycrystal)."], "structure": {"cell": {"a": 5.96}, "sites": [["Ru", "8c", 0.25, 0.25, 0.25], ["Ti", "4a", 0, 0, 0], ["Si", "4b", 0.5, 0.5, 0.5]], "relaxed_in": "r²SCAN", "starting_structure": "a calculated one from the Materials Cloud three-dimensional crystals database, as copied in the data set Massive Atomic Diversity"}, "ground_state": {"method": "r²SCAN", "program": "dft", "energy_above_hull_meV_per_atom": 0, "magnetic_order": "none"}, "notes_on_the_results": {"notes": ["Without the coupling, the valence edge at Γ is a threefold level. With it, the edge there is fourfold, counting spins, and a twofold level lies 82 meV lower, which is the split-off energy.", "Without the coupling, the conduction edge isn't a threefold level that lies clear of the other bands, so it gets no split-off energy."]}, "run_times": {"this_property": ["r²SCAN+SOC single point with band energies (4 atoms, 7×7×7 k-mesh, with a search for the band edges): 32 s on 4 vCPUs (Intel Xeon)."]}}